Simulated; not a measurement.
{"formula": "CaCu2Sb2", "space_group": "I4/mmm", "property": "Bader charges", "method": {"name": "r²SCAN, with Bader's analysis of the density", "program": "our DFT code", "known_error": "In our tests on over 100 crystals, our DFT code's and VASP's mean charges of an element differed by 0.01 e in the median, and by about 0.3 e at most, in perchlorates, where our DFT code's match a calculation with all the electrons."}, "notes": ["A Bader charge is not an oxidation state: in a salt it's usually smaller, and in an alloy it also counts how the atoms share the space.", "Our own script averages the atoms' charges, and gives any maximum of the density on a bond between two like atoms of a non-metal or metalloid to those atoms.", "Electrons between the atoms, as in an electride, count as an atom's unless the density has a maximum there.", "The values leave out spin–orbit coupling."], "caution": "The crystal's structure or ground state is in some doubt; see the notes after the results.", "values": {"mean_charges_e": {"Ca": 1.45, "Cu": -0.04, "Sb": -0.69}, "mean_basin_volumes_Å3": {"Ca": 15.4, "Cu": 16.1, "Sb": 31.2}}, "structure": {"cell": {"a": 4.345, "c": 11.646}, "sites": [["Ca", "2a", 0, 0, 0], ["Cu", "4d", 0, 0.5, 0.25], ["Sb", "4e", 0, 0, 0.3725]], "relaxed_in": "r²SCAN", "starting_structure": "a calculated one from the Open Quantum Materials Database"}, "ground_state": {"method": "r²SCAN", "program": "our DFT code", "energy_above_hull_meV_per_atom": 103, "magnetic_order": "none"}, "notes_on_the_results": {"notes": ["The remaining notes are on the crystal's structure and ground state.", "Another structure of this formula, one built by analogy with a form of SrCu₂Sb₂, in space group P4/nmm, lies 59 meV per atom below the crystal."]}, "run_times": {"this_property": ["Our DFT code, r²SCAN single point with Bader charges (5 atoms, 864 k-points): 15 s on 4 vCPUs (Intel Xeon)."]}}